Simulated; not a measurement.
{"formula": "ReCl3", "space_group": "R-3m", "property": "one free layer's structure and bands, and the energy to peel it off the crystal", "method": {"name": "r²SCAN+rVV10, with HSE06 for the gap that is marked so", "program": "dft", "known_error": "In our tests its exfoliation energies lay within the wide scatter of measurements for three crystals and 35% under the one measurement for a fourth, the gaps of 11 monolayers were on average a fifth narrower than tunnelling spectra give on a substrate (which itself narrows them), and the ionisation energies of three dichalcogenides were within 0.15 eV of the usual values on a substrate, so that with the narrow gaps their affinities came out 0.4 to 0.6 eV too large, while wide-gap BN's ionisation energy was 1.5 eV too small. Those tests were all without HSE06."}, "notes": ["The layer's other figures leave out spin–orbit coupling.", "The shortest contact between the crystal's layers is Cl–Cl.", "The layer was relaxed with about 14 Å of vacuum between its images, keeping its symmetry, and wasn't tested for distortions or unstable vibrations. Its cell is converged to about 0.3% by its stress, with any steps made between relaxations in fixed cells.", "The space group and the ground state are the bulk crystal's, as are the sizes of the errors in the later notes, though their warnings about the method hold for the layer too."], "caution": "Some of these results are doubtful; see the notes after them.", "values": {"exfoliation_energy_meV_per_Å2": 12.0, "exfoliation_energy_meV_per_atom": 45, "layer_band_gap_eV": 1.36, "layer_gap_is_direct": null, "layer_least_direct_gap_eV": 1.37, "layer_least_direct_gap_at": "M", "layer_band_gap_hse06_eV": 1.89, "layer_band_gap_with_spin_orbit_eV": 1.27, "layer_ionisation_energy_eV": 6.85, "layer_electron_affinity_eV": 5.5, "layer_magnetic_order": "none", "layer_thickness_between_outermost_nuclei_Å": 6.86, "layer_strain_when_freed_percent": -0.5, "layer_spacing_in_the_crystal_Å": 6.77, "shortest_contact_between_layers_Å": 3.51}, "structure": {"free_layer": {"layer_group_in_its_standard_setting": "p-3m1", "cell": {"a": 10.161, "b": 10.161, "gamma": 120.0}, "columns": ["element", "x", "y", "height_Å"], "atoms": [["Re", 0.5876, 0.1752, -1.233], ["Re", 0.5876, 0.4124, -1.233], ["Re", 0.8248, 0.4124, -1.233], ["Re", 0.1752, 0.5876, 1.233], ["Re", 0.4124, 0.5876, 1.233], ["Re", 0.4124, 0.8248, 1.233], ["Cl", 0.5605, 0.1209, -3.429], ["Cl", 0.5605, 0.4395, -3.429], ["Cl", 0.8791, 0.4395, -3.429], ["Cl", 0.3506, 0.1753, -1.198], ["Cl", 0.8247, 0.1753, -1.198], ["Cl", 0.8247, 0.6494, -1.198], ["Cl", 0.1224, 0.5612, -1.102], ["Cl", 0.4388, 0.5612, -1.102], ["Cl", 0.4388, 0.8776, -1.102], ["Cl", 0.5612, 0.1224, 1.102], ["Cl", 0.5612, 0.4388, 1.102], ["Cl", 0.8776, 0.4388, 1.102], ["Cl", 0.1753, 0.3506, 1.198], ["Cl", 0.1753, 0.8247, 1.198], ["Cl", 0.6494, 0.8247, 1.198], ["Cl", 0.1209, 0.5605, 3.429], ["Cl", 0.4395, 0.5605, 3.429], ["Cl", 0.4395, 0.8791, 3.429]], "relaxed_in": "r²SCAN+rVV10"}, "bulk_crystal": {"cell": {"a": 10.215, "c": 20.3}, "sites": [["Re", "18h", 0.0787, 0.9213, 0.2742], ["Cl", "18h", 0.1059, 0.8941, 0.1657], ["Cl", "18h", 0.1059, 0.8941, 0.3887], ["Cl", "18h", 0.1569, 0.8431, 0.7235]], "relaxed_in": "r²SCAN+rVV10", "starting_structure": "a measured one from the Crystallography Open Database"}}, "ground_state": {"method": "r²SCAN+rVV10", "program": "dft", "energy_above_hull_meV_per_atom": 0, "magnetic_order": "none"}, "notes_on_the_results": {"notes": ["The layer's gap comes out indirect, with its valence top at K and its conduction bottom at Γ, but by under 0.1 eV, too little for the method to settle.", "In HSE06, by the DFT code, at the same positions and without spin–orbit coupling, the layer's gap is 1.89 eV, direct or nearly so. The crystal's gap in HSE06 is 1.52 eV.", "In the DFT code's r²SCAN+rVV10, the layer's gap is 1.27 eV with spin–orbit coupling and 1.36 eV without.", "The remaining notes are on the crystal's structure and ground state.", "At its size, the gap in r²SCAN+rVV10 is typically 20 to 40% too narrow, by our tests, and can be under half the real one."]}, "run_times": {"this_property": ["r²SCAN+rVV10 single point, 4 runs (24 atoms): from 21 s (4 k-points, cell with vacuum) to 37 s (36 k-points) on 4 vCPUs (AMD EPYC), summing to 1.9 min.", "r²SCAN+rVV10 single point (24 atoms, 36 k-points): 16 s on 16 vCPUs (AMD EPYC).", "r²SCAN+rVV10 relaxation in a fixed cell, 3 runs (24 atoms, 9 k-points, cell with vacuum, 5 steps): 13 to 16 s each on 16 vCPUs (AMD EPYC), summing to 45 s.", "r²SCAN+rVV10 single point with band energies, 4 runs (24 atoms, 9 k-points, cell with vacuum): from 17 s (bands at 15 k-points) to 33 s (bands at 35 k-points) on 16 vCPUs (AMD EPYC), summing to 98 s.", "HSE06 single point with band energies (24 atoms, 4 k-points, bands at 3 k-points, cell with vacuum): 44 s on 32 vCPUs (AMD EPYC).", "HSE06 single point with band energies (24 atoms, 3×3×3 k-mesh, bands at 3 k-points): 58 s on 16 vCPUs (AMD EPYC).", "r²SCAN+rVV10+SOC single point with band energies (24 atoms, 4 k-points, bands at 10 k-points, cell with vacuum): 48 s on 16 vCPUs (AMD EPYC).", "Together these used 1.7 vCPU-hours."]}}